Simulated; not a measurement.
{"formula": "BaW(PO4)2", "space_group": "C2/m", "property": "magnetic ground state among collinear orders", "method": {"name": "r²SCAN+U (U = 3 eV on W)", "program": "dft", "known_error": "On oxides and halides with a U in our tests, it told rightly whether a magnet has a net moment or is an antiferromagnet in 158 of 184, missed measured ordered moments by 0.3 μB on average, and gave an order to 10 of 11 that really have none. Its competing phases and elements may have used any of our builds. Put on one zero, their energies agreed within 0.13 meV per atom in nine of ten, but about one magnetic run in fifty ended in another state."}, "notes": ["The moments are spins alone, and a site's is that within a sphere whose radius is about 0.4 of its atom's shortest bond. That holds only a third to three quarters of a 4d or 5d ion's spin.", "The values with spin–orbit coupling rest on a further run, with no atom moved and the spins started along c. All the others leave it out.", "The gap in r²SCAN+U may be too narrow, but a U on Mo or W can also open a gap in a crystal that is really a metal.", "The magnetic orders were compared without spin–orbit coupling, which is strong on W, and can change which is lowest."], "caution": "Some of these results are doubtful; see the notes after them.", "structure": {"cell": {"a": 8.202, "b": 5.313, "c": 7.868, "beta": 94.94}, "sites": [["Ba", "2a", 0, 0, 0], ["W", "2c", 0, 0, 0.5], ["P", "4i", 0.372, 0, 0.711], ["O", "4i", 0.2382, 0, 0.5607], ["O", "4i", 0.3125, 0, 0.8874], ["O", "8j", 0.0224, 0.2619, 0.3098]], "relaxed_in": "r²SCAN+U (U = 3 eV on W)", "starting_structure": "a calculated one from the Open Quantum Materials Database"}, "values": {"magnetic_order": "antiferromagnetic", "kind_of_order_is_decided_in_this_method": true, "net_moment_μB_per_formula_unit": 0.0, "site_moments_μB": {"W": [0.92, -0.92]}, "with_spin_orbit": {"sizes_of_spin_moments_μB": {"W": 0.9}}, "without_it_on_the_same_k_points": {"sizes_of_spin_moments_μB": {"W": 0.92}}, "list_of_orders": [{"order": "the ground state's order (spins opposed in half of the W–W pairs at 4.89 Å and all at 7.87 Å)", "energy_meV_per_magnetic_atom": -7.8}, {"order": "spins opposed in half of the W–W pairs at 4.89 Å and none at 7.87 Å", "energy_meV_per_magnetic_atom": -7.7}, {"order": "spins opposed in all of the W–W pairs at 4.89 Å and all at 7.87 Å", "energy_meV_per_magnetic_atom": -1.6}, {"order": "spins opposed in all of the W–W pairs at 4.89 Å and none at 7.87 Å", "energy_meV_per_magnetic_atom": -1.5}, {"order": "parallel spins", "energy_meV_per_magnetic_atom": 0}]}, "ground_state": {"method": "r²SCAN+U", "program": "dft", "energy_above_hull_meV_per_atom": 0}, "notes_on_the_results": {"notes": ["By their coarse meshes of k-points, the list's energies can be several meV off.", "The lowest calculated mixture of competing phases rests on the fitted energy of W, with which that metal's compounds are usually off by 0.1 eV for each of its atoms, and seldom by over 0.3. Alloys and other metal-rich compounds of W are left out in r²SCAN+U, and one of them might lower the mixture.", "Spins are opposed in half of the W–W pairs at 4.89 Å and in all at 5.31 Å. The spins form alternating (1 1 −1) layers, 4.0 Å apart.", "This is the lowest state found from seven collinear starts. The list's distances and energies, per W, are from rougher runs with fewer k-points, on the structure relaxed from parallel spins. With the full k-points, and relaxed only where that promised a gain, this state lies 7.7 meV per W below parallel spins. Relaxing this order promised next to no gain, so its structure is the one to which the parallel start relaxed. The list leaves out further states, from −0.1 up.", "The electrons with a U may settle in several states, and this is the lowest that a search found in this cell."]}}